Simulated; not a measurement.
{"formula": "LiEuIrH6", "space_group": "F-43m", "property": "relaxed structure and formation energy", "method": {"name": "r²SCAN", "program": "dft", "known_error": "On compounds other than oxides and halides in our tests, it missed measured formation enthalpies by 0.06 eV per atom and volumes by 1.6% on average. Its competing phases and elements may have used any of our builds. Put on one zero, their energies agreed within 0.13 meV per atom in nine of ten, but about one magnetic run in fifty ended in another state."}, "notes": ["A learned potential took the relaxation's first steps, and DFT finished it. No distortion of lower symmetry was looked for, except any that an order of spins or orbitals brings, so the crystal may be unstable against one.", "The values with spin–orbit coupling rest on a further run, with no atom moved and the spins started along c. All the others leave it out.", "The hull is built from a list of measured and predicted phases of these elements, in the same method. Most of those were relaxed by a learned potential and then loosely by DFT, which in a few left the potential's cell as it was.", "In our tests the cohesive energies of 22 transition metals missed by 0.4 eV per atom on average, and a compound carries its elements' errors in proportion.", "The formation energy leaves out zero-point energy, which matters with so much hydrogen.", "The formation energy is relative to bcc Li, distorted bcc Eu (antiferromagnetic in r²SCAN), fcc Ir and H₂ molecules.", "Our list of phases has no other structure of this formula, so none was compared.", "r²SCAN can make the volume of a compound of divalent Eu 5% too small.", "r²SCAN can choose the wrong magnetic order, or give one to a crystal that really has none."], "values": {"formation_energy_eV_per_atom": -0.624, "energy_above_hull_meV_per_atom": 0, "cohesive_energy_eV_per_atom": 3.39, "band_gap_eV": 0.09, "gap_is_direct": true, "least_direct_gap_eV": 0.09, "density_g_per_cm3": 6.33, "volume_Å3_per_atom": 10.42, "magnetic_order": "ferromagnetic", "kind_of_order_is_decided_in_this_method": true, "net_moment_μB_per_formula_unit": 7.0, "formation_energy_with_spin_orbit_eV_per_atom": -0.623, "band_gap_with_spin_orbit_eV": 0.0, "dimensions_of_bonding": 3, "is_polar": false, "nearest_neighbours_Å": {"Ir–H": 1.67, "Eu–H": 2.55, "Li–H": 2.55}, "neighbours": {"Li": "12 H at 2.55 Å [LiH₁₂ cuboctahedron]", "Eu": "12 H at 2.55 Å and 4 Ir at 3.12 Å [EuH₁₂ cuboctahedron]", "Ir": "6 H at 1.67 Å, 4 Eu at 3.12 Å and 4 Li at 3.12 Å [IrH₆ octahedron]", "H": "1 Ir at 1.67 Å, 2 Li at 2.55 Å and 2 Eu at 2.55 Å"}, "shortest_distances_of_other_pairs_Å": {"Li–Eu": 3.61}, "lowest_mixture_of_other_formulas": [{"formula": "Eu3Ir2H12", "space_group": "P-3m1", "share_of_atoms": 0.63, "formation_energy_eV_per_atom": -0.655, "structure_is_by_analogy": true}, {"formula": "Li3IrH6", "space_group": "Pnma", "share_of_atoms": 0.37, "formation_energy_eV_per_atom": -0.531, "structure_is_from": "the Materials Project"}], "energy_above_that_mixture_meV_per_atom": -14}, "structure": {"cell": {"a": 7.211}, "sites": [["Li", "4a", 0, 0, 0], ["Eu", "4b", 0.5, 0.5, 0.5], ["Ir", "4c", 0.25, 0.25, 0.25], ["H", "24g", 0.018, 0.25, 0.25]], "relaxed_in": "r²SCAN", "before_relaxation": {"source": "a calculated one, made by putting other elements into a structure from the Materials Project or the Crystallography Open Database and relaxing it with the learned potential PET-OMat", "space_group": "F-43m", "cell": {"a": 7.231}, "sites": [["Li", "4a", 0, 0, 0], ["Eu", "4b", 0.5, 0.5, 0.5], ["Ir", "4c", 0.25, 0.25, 0.25], ["H", "24g", 0.0167, 0.25, 0.25]]}}, "notes_on_the_results": {"notes": ["Through its 12 H, Li shares faces with 6 Eu and 4 Ir, and corners with 12 Li. Through its 12 H, Eu shares faces with 6 Li and 4 Ir, and corners with 12 Eu. Through its 6 H, Ir shares faces with 4 Li and 4 Eu.", "The relaxed crystal is itself among the listed phases, one built by analogy with a form of NaCaIrH₆.", "The band gap is direct, at X. Both edges of the gap belong to the majority spin. r²SCAN puts europium's filled 4f states too high, so the real gap may be much wider than r²SCAN's.", "With spin–orbit coupling it has no gap, as the valence and conduction bands, of both spins together, overlap by at least 0.02 eV."]}, "run_times": {"relaxation_and_ground_state": ["r²SCAN single point, 6 runs (spin-polarised): from 7 s (9 atoms, 5×5×5 k-mesh) to 27 s (18 atoms, 216 k-points, light settings) on 4 vCPUs (Intel Xeon), summing to 77 s.", "r²SCAN single point, 3 runs (spin-polarised): from 12 s (18 atoms, 256 k-points, light settings) to 21 s (18 atoms, 512 k-points) on 16 vCPUs (Intel Xeon), summing to 54 s.", "r²SCAN relaxation, 2 runs (9 atoms, spin-polarised): 11 s (432 k-points, 2 steps) and 13 s (6×6×6 k-mesh, 5 steps) on 4 vCPUs (Intel Xeon).", "r²SCAN single point with band energies (9 atoms, 1,024 k-points, bands at 96 k-points, spin-polarised): 12 s on 16 vCPUs (Intel Xeon).", "r²SCAN single point with band energies, 3 runs (9 atoms, spin-polarised): from 9 s (7×7×7 k-mesh, bands at 10 k-points) to 19 s (1,024 k-points, bands at 26 k-points) on 4 vCPUs (Intel Xeon), summing to 42 s.", "r²SCAN+SOC single point with band energies (9 atoms, 7×7×7 k-mesh, bands at 10 k-points): 26 s on 4 vCPUs (Intel Xeon).", "Together these used 29 vCPU-minutes."]}}